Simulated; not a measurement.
{"formula": "AgSbSBr2", "space_group": "Cmcm", "property": "orbital make-up of the electronic states", "method": {"name": "r²SCAN+rVV10, with Löwdin's projections of the states", "program": "our DFT code", "known_error": "In our tests on 61 crystals, our DFT code and VASP agreed within 0.05 eV on a centre and 1 point on a share nine times in ten, but another choice of orbitals often changes a share by 10 to 60% of itself, and typically moves a centre by 0.1 eV, or by 0.3 for an early metal's d and 0.7 for a metal's p."}, "notes": ["Our DFT code projects the states on free atoms' orbitals, made orthogonal by Löwdin's method, and our own script averages over energy, so counts and shares are approximate.", "A shell's centre is the mean energy of the middle 80% of its filled states, over all its element's atoms, and its marks are the means around their 10% and 90% points. Its count includes its share of the bonds, so a formally empty shell has one too.", "The shares of the highest filled and the lowest empty state are means over any states that are degenerate with them. Those within 0.3 eV can differ, since a flatter band nearby can outweigh that state.", "The rest of the states lies in shells that aren't named, such as most elements' outer s, or in no orbital, as between the atoms. Most metals' empty p shells aren't projected on, so their neighbours' counts and shares take in part of that weight.", "These states are calculated without spin–orbit coupling, which would split Br 4p and Sb 5p.", "The remaining notes are on the crystal's structure and ground state.", "r²SCAN+rVV10 puts Cu's and Ag's filled d levels too high, so such a compound's gap is typically 1 to 2 eV too narrow, and can close."], "structure": {"cell": {"a": 3.921, "b": 14.362, "c": 9.064}, "sites": [["Ag", "4a", 0, 0, 0], ["Sb", "4c", 0, 0.3072, 0.25], ["S", "4c", 0, 0.9232, 0.25], ["Br", "8f", 0, 0.35, 0.5586]], "relaxed_in": "r²SCAN+rVV10", "starting_structure": "a calculated one, made by putting other elements into a structure from the Materials Project or the Crystallography Open Database and relaxing it with the learned potential PET-OMat"}, "values": {"filled_shells": {"Ag 4d": {"electrons_per_atom": 9.9, "centre_eV": -3.16, "lower_mark_eV": -4.5, "upper_mark_eV": -1.5}, "Sb 5s": {"electrons_per_atom": 1.9, "centre_eV": -8.84, "lower_mark_eV": -12.9, "upper_mark_eV": -2.4}, "Sb 5p": {"electrons_per_atom": 2.3, "centre_eV": null, "lower_mark_eV": null, "upper_mark_eV": -2.0}, "S 3p": {"electrons_per_atom": 4.6, "centre_eV": -3.83, "lower_mark_eV": null, "upper_mark_eV": -1.1}, "Br 4p": {"electrons_per_atom": 5.4, "centre_eV": -3.04, "lower_mark_eV": -5.0, "upper_mark_eV": -1.3}}, "shares_within_0.3_eV_of_the_valence_band_top_percent": {"Br 4p": 34, "Ag 4d": 30, "S 3p": 30, "Sb 5p": 1, "the rest": 5}, "shares_within_0.3_eV_of_the_conduction_band_bottom_percent": {"Sb 5p": 61, "S 3p": 12, "Br 4p": 4, "Sb 5s": 3, "Ag 4d": 1, "the rest": 19}, "shares_of_the_highest_filled_state_percent": {"Br 4p": 36, "S 3p": 30, "Ag 4d": 30, "the rest": 4}, "shares_of_the_lowest_empty_state_percent": {"Sb 5p": 66, "S 3p": 9, "Sb 5s": 3, "Ag 4d": 1, "the rest": 21}}, "ground_state": {"method": "r²SCAN+rVV10", "program": "our DFT code", "energy_above_hull_meV_per_atom": 28, "magnetic_order": "none"}, "notes_on_the_results": {"notes": ["Part of Sb 5p lies far down, among the s bands, which pull its lower mark down to −12.3 eV, and can pull its centre too, which comes out at −4.85 eV, so neither is given as a value.", "Part of S 3p lies far down, among the s bands, which pull its lower mark down to −6.6 eV, so that isn't given as a value.", "Energies are from the valence-band top, and states are counted down to −12 eV, or −17 for Sb 5s, Sb 5p, S 3p and Br 4p. A shell may have gaps between its marks, so its centre is a mean and needn't be a level. Weight in a distant band can pull a mark far out, and the centre too."]}, "run_times": {"this_property": ["Our DFT code, r²SCAN+rVV10 single point with density of states (10 atoms, 256 k-points, 1,350-point k-mesh for the density of states): 58 s on 16 vCPUs (Intel Xeon)."]}}